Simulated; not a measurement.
{"formula": "Ce6Mg23Si", "space_group": "Fm-3m", "property": "a calculation that gave no result", "of": {"calculation": "magnetocrystalline anisotropy", "settings": {"functional": "r2SCAN", "self-consistent": false}}, "method": {"name": "magnetocrystalline anisotropy, for the crystal as relaxed in r²SCAN", "program": "dft"}, "notes": ["The remaining notes are on the crystal's structure and ground state.", "r²SCAN leaves the 4f electron of trivalent Ce at the Fermi level, which can make an insulator a metal. A partly filled 4f shell has several states in r²SCAN, and a calculation can end in one that is up to 0.1 eV per atom above the lowest.", "r²SCAN can give a metal moments that are too large, or that the real one lacks, and can choose the wrong order."], "caution": "The crystal's structure or ground state is in some doubt; see the notes after the results.", "structure": {"cell": {"a": 14.574}, "sites": [["Ce", "24e", 0.2962, 0, 0], ["Mg", "4a", 0, 0, 0], ["Mg", "24d", 0, 0.25, 0.25], ["Mg", "32f", 0.122, 0.122, 0.122], ["Mg", "32f", 0.3284, 0.3284, 0.3284], ["Si", "4b", 0.5, 0.5, 0.5]], "relaxed_in": "r²SCAN", "starting_structure": "a measured one from the Crystallography Open Database"}, "ground_state": {"method": "r²SCAN", "program": "dft", "energy_above_hull_meV_per_atom": 0, "magnetic_order": "ferromagnetic", "kind_of_order_is_decided_in_this_method": false}, "notes_on_the_results": {"notes": ["No orbital moments are given, since the spins' response to spin–orbit coupling could not be solved. By its cubic symmetry the crystal has no anisotropy of second order.", "The remaining notes are on the crystal's structure and ground state.", "The magnetic order is undecided, since the lowest states are too close to rank with confidence."]}, "run_times": {"this_calculation": ["r²SCAN single point with force-theorem magnetic anisotropy, stopped by an error (30 atoms, 4×4×4 k-mesh, spin-polarised): 2.2 min on 16 vCPUs (AMD EPYC)."]}}